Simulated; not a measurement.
{"formula": "CaMg2AgAu4", "space_group": "R-3m", "property": "relaxed structure and formation energy", "method": {"name": "r²SCAN", "program": "dft", "known_error": "On alloys and other crystals with few anions or none in our tests, it missed measured formation enthalpies by 0.05 eV per atom and volumes by 1.5% on average. Its competing phases and elements may have used any of our builds. Put on one zero, their energies agreed within 0.13 meV per atom in nine of ten, but about one magnetic run in fifty ended in another state."}, "notes": ["The values with spin–orbit coupling rest on a further run, with no atom moved. All the others leave it out.", "The hull is built from a list of measured and predicted phases of these elements, in the same method. Most of those were relaxed by a learned potential and then loosely by DFT, which in a few left the potential's cell as it was.", "In our tests the cohesive energies of 22 transition metals missed by 0.4 eV per atom on average, and a compound carries its elements' errors in proportion.", "The states at the Fermi level are averaged over about 0.1 eV.", "A label such as Au1 counts that element's sites, in the structure's order.", "The formation energy is relative to fcc Ca, hcp Mg, fcc Ag and fcc Au.", "Our list of phases has no other structure of this formula, so none was compared."], "structure": {"cell": {"a": 4.626, "c": 25.558}, "sites": [["Ca", "3a", 0, 0, 0], ["Mg", "6c", 0, 0, 0.2384], ["Ag", "3b", 0, 0, 0.5], ["Au", "6c", 0, 0, 0.1226], ["Au", "6c", 0, 0, 0.3921]], "relaxed_in": "r²SCAN", "before_relaxation": {"source": "a calculated one from the Alexandria database", "space_group": "R-3m", "cell": {"a": 4.8, "c": 23.582}, "sites": [["Ca", "3a", 0, 0, 0], ["Mg", "6c", 0, 0, 0.2464], ["Ag", "3b", 0, 0, 0.5], ["Au", "6c", 0, 0, 0.1261], ["Au", "6c", 0, 0, 0.3793]]}}, "values": {"formation_energy_eV_per_atom": -0.5, "energy_above_hull_meV_per_atom": 91, "cohesive_energy_eV_per_atom": 3.26, "band_gap_eV": 0.0, "states_at_fermi_level_per_eV_per_atom": 0.31, "unenhanced_sommerfeld_coefficient_mJ_per_K2_per_mol_of_atoms": 0.74, "density_g_per_cm3": 10.35, "volume_Å3_per_atom": 19.73, "magnetic_order": "none", "formation_energy_with_spin_orbit_eV_per_atom": -0.5, "band_gap_with_spin_orbit_eV": 0.0, "states_at_fermi_level_with_spin_orbit_per_eV_per_atom": 0.29, "dimensions_of_bonding": 3, "is_polar": false, "nearest_neighbours_Å": {"Ag–Au": 2.76, "Mg–Au": 2.76, "Ca–Au": 3.06}, "neighbours": {"Ca": "8 Au (6 at 3.06 and 2 at 3.13 Å)", "Mg": "7 Au (3 at 2.76, 3 at 2.83 and 1 at 2.96 Å) and 3 Ag at 3.24 Å", "Ag": "8 Au (2 at 2.76 and 6 at 2.90 Å) and 6 Mg at 3.24 Å", "Au1": "4 Mg (3 at 2.76 and 1 at 2.96 Å), 3 Ag at 2.90 Å, 3 Au at 3.13 Å and 1 Ca at 3.13 Å", "Au2": "1 Ag at 2.76 Å, 3 Mg at 2.83 Å, 3 Ca at 3.06 Å and 3 Au at 3.13 Å"}, "shortest_distances_of_other_pairs_Å": {"Ca–Mg": 3.61}, "lowest_mixture_of_other_formulas": [{"formula": "MgAu", "space_group": "Pm-3m", "share_of_atoms": 0.5, "formation_energy_eV_per_atom": -0.61, "structure_is_from": "the Materials Project"}, {"formula": "CaAu2", "space_group": "Imma", "share_of_atoms": 0.375, "formation_energy_eV_per_atom": -0.763, "structure_is_from": "the Materials Project"}, {"formula": "Ag", "share_of_atoms": 0.125}], "energy_above_that_mixture_meV_per_atom": 91}, "notes_on_the_results": {"notes": ["DFT reaches this structure both by itself and after a learned potential has taken the relaxation's first steps. No distortion of lower symmetry was looked for, except any that an order of spins or orbitals brings, so the crystal may be unstable against one.", "No lower state came from starting with parallel spins."]}, "run_times": {"relaxation_and_ground_state": ["The learned potential PET-MAD, first guess at the structure, which DFT may not use (8 atoms): 13 s on 4 vCPUs (Intel Xeon).", "r²SCAN single point, 6 runs (8 atoms): from 6 s (64 k-points, spin-polarised) to 12 s (578 k-points) on 4 vCPUs (AMD EPYC), summing to 52 s.", "r²SCAN relaxation, 3 runs (8 atoms): from 7 s (100 k-points, 4 steps) to 18 s (256 k-points, 7 steps) on 4 vCPUs (AMD EPYC), summing to 41 s.", "r²SCAN single point with band energies (8 atoms, 338 k-points, bands at 154 k-points): 9 s on 16 vCPUs (AMD EPYC).", "r²SCAN single point with density of states (8 atoms, 196 k-points, 1,568-point k-mesh for the density of states): 11 s on 16 vCPUs (AMD EPYC).", "r²SCAN+SOC single point with density of states (8 atoms, 196 k-points, 1,568-point k-mesh for the density of states): 21 s on 16 vCPUs (AMD EPYC).", "Together these used 18 vCPU-minutes."]}}